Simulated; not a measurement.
{"series": "dissociative adsorption, as the site's atoms change (reaction: Ge₂H₆(g) → GeH₃* + GeH₃*; crystal: Ge; face: (001)-2×1; cover of the other sites: H; site: the two atoms of one dimer)", "what_changes": "the site's atoms", "about": "These values are gathered from the members' own records, and the series may have further members that aren't given here. A pair of members is compared in the methods that have both. The methods disagree on it if two put it in opposite orders, each by more than any stated margin, and it's otherwise too close to tell if one is within that margin. Signs are counted likewise. A percentage is null where the mean size is within the margin. Agreement between methods doesn't show that they're right.", "quantities": [{"quantity": "the barrier from the lowest earlier minimum on the surface to the saddle, in eV"}, {"quantity": "the largest rise on the whole way from the reactants to the products, any desorption included, in eV"}, {"quantity": "the saddle's energy from the gas, in eV"}, {"quantity": "the reaction energy, in eV", "methods_and_checks": [{"for": ["at the two atoms of one dimer (bare Ge and bare B)"], "about": "Plane-wave PAW DFT on slabs in the DFT code, with no zero-point terms. A learned potential proposed the structures, r²SCAN+rVV10 converged them, and any other method is a single point on those. This sort of step missed our check against measurements. Against 3 measured activation energies of hydrides' and HCl's sticking on Si(001) and Ge(001), with zero-point terms added and the lowest of our mechanisms for each, r²SCAN+rVV10 was off by 0.33 eV on average (98% of their mean size), and too low in each. On the same structures the error was 0.26 eV (77%) in HSE06-D3(BJ), 0.21 eV (62%) in rev-vdW-DF2, 0.19 eV (57%) in RPBE. An apparent activation energy of sticking is only a rough measure of the saddle's energy from the gas. RPBE has no dispersion term, so can put a state that dispersion binds, as it does a large adsorbed molecule, far too high. The methods' agreement is therefore also counted without it."}, {"for": ["at the two atoms of one dimer (bare Ge and bare Ga)", "at the two atoms of one dimer (bare Ge and bare Ge)", "at the two atoms of one dimer (bare Ge and bare P)", "at the two atoms of one dimer (bare Ge and bare Si)", "at the two atoms of one dimer (bare Ge and bare Sn)"], "about": "Plane-wave PAW DFT on slabs in the DFT code, with no zero-point terms. A learned potential proposed the structures, r²SCAN+rVV10 converged them, and any other method is a single point on those. This sort of step missed our check against measurements. Against 3 measured activation energies of hydrides' and HCl's sticking on Si(001) and Ge(001), with zero-point terms added and the lowest of our mechanisms for each, r²SCAN+rVV10 was off by 0.33 eV on average (98% of their mean size), and too low in each. On the same structures the error was 0.26 eV (77%) in HSE06-D3(BJ), 0.21 eV (62%) in rev-vdW-DF2, 0.19 eV (57%) in RPBE. An apparent activation energy of sticking is only a rough measure of the saddle's energy from the gas. RPBE has no dispersion term, so can put a state that dispersion binds, as it does a large adsorbed molecule, far too high. The methods' agreement is therefore also counted without it. A value “on a cluster” is a hybrid's on the slab, corrected to the named method on a cluster that is cut from it, and so isn't independent of that hybrid's."}], "members": [{"member": "at the two atoms of one dimer (bare Ge and bare B)", "note": "Other bonds changed too, so its value isn't this step's."}, {"member": "at the two atoms of one dimer (bare Ge and bare Ga)", "note": "The program warned of one of its states in HSE06-D3(BJ).", "r²SCAN+rVV10": -1.2, "HSE06-D3(BJ)": -1.3, "rev-vdW-DF2": -1.22, "RPBE": -0.7}, {"member": "at the two atoms of one dimer (bare Ge and bare Ge)", "note": "Its own record lists a doubt.", "r²SCAN+rVV10": -2.13, "HSE06-D3(BJ)": -2.34, "rev-vdW-DF2": -1.76, "RPBE": -1.2}, {"member": "at the two atoms of one dimer (bare Ge and bare P)", "r²SCAN+rVV10": -0.64, "HSE06-D3(BJ)": -0.84, "rev-vdW-DF2": -0.64, "RPBE": 0.07}, {"member": "at the two atoms of one dimer (bare Ge and bare Si)", "note": "Its own record lists a doubt. Its reaction energy is for the product in which GeH₃ goes to the Si atom and GeH₃ to the Ge atom, and its other values are for a path on which GeH₃ goes to the Ge atom and GeH₃ to the Si atom.", "r²SCAN+rVV10": -2.35, "HSE06-D3(BJ)": -2.56, "rev-vdW-DF2": -2.01, "RPBE": -1.45}, {"member": "at the two atoms of one dimer (bare Ge and bare Sn)", "note": "Its own record lists a doubt.", "r²SCAN+rVV10": -1.86, "HSE06-D3(BJ)": -2.07, "rev-vdW-DF2": -1.48, "RPBE": -0.97}], "agreement": {"margin": 0.03, "all methods but RPBE": {"on_each_member's_sign": {"agree": 5, "disagree": 0}, "on_each_pair's_order": {"agree": 10, "disagree": 0}}, "all methods": {"on_each_member's_sign": {"agree": 4, "disagree": 1}, "on_each_pair's_order": {"agree": 10, "disagree": 0}}, "HSE06-D3(BJ) against r²SCAN+rVV10": {"on_each_member's_sign": {"agree": 5, "disagree": 0}, "on_each_pair's_order": {"agree": 10, "disagree": 0}, "mean_difference": -0.186, "mean_absolute_difference_as_percent_of_the_mean_size": 11.4, "mean_absolute_difference_in_changes_between_members_as_percent_of_their_mean_size": 5.3}, "rev-vdW-DF2 against r²SCAN+rVV10": {"on_each_member's_sign": {"agree": 5, "disagree": 0}, "on_each_pair's_order": {"agree": 10, "disagree": 0}, "mean_difference": 0.214, "mean_absolute_difference_as_percent_of_the_mean_size": 13.6, "mean_absolute_difference_in_changes_between_members_as_percent_of_their_mean_size": 26.9}, "RPBE against r²SCAN+rVV10": {"on_each_member's_sign": {"agree": 4, "disagree": 1}, "on_each_pair's_order": {"agree": 10, "disagree": 0}, "mean_difference": 0.786, "mean_absolute_difference_as_percent_of_the_mean_size": 48.0, "mean_absolute_difference_in_changes_between_members_as_percent_of_their_mean_size": 24.1}}}, {"quantity": "the adsorption energy, in eV", "methods_and_checks": ["Plane-wave PAW DFT on slabs in the DFT code, with no zero-point terms. A learned potential proposed the structures, r²SCAN+rVV10 converged them, and any other method is a single point on those. This sort of step missed our check against measurements. Against 3 measured activation energies of hydrides' and HCl's sticking on Si(001) and Ge(001), with zero-point terms added and the lowest of our mechanisms for each, r²SCAN+rVV10 was off by 0.33 eV on average (98% of their mean size), and too low in each. On the same structures the error was 0.26 eV (77%) in HSE06-D3(BJ), 0.21 eV (62%) in rev-vdW-DF2, 0.19 eV (57%) in RPBE. An apparent activation energy of sticking is only a rough measure of the saddle's energy from the gas. RPBE has no dispersion term, so can put a state that dispersion binds, as it does a large adsorbed molecule, far too high. The methods' agreement is therefore also counted without it. A value “on a cluster” is a hybrid's on the slab, corrected to the named method on a cluster that is cut from it, and so isn't independent of that hybrid's."], "members": [{"member": "at the two atoms of one dimer (bare Ge and bare Ga)", "r²SCAN+rVV10": -0.55, "HSE06-D3(BJ)": -0.75, "rev-vdW-DF2": -0.47, "RPBE": 0.23, "ωB97M-V on a cluster": -0.66}, {"member": "at the two atoms of one dimer (bare Ge and bare Ge)", "note": "Its own record lists a doubt.", "r²SCAN+rVV10": -0.54, "HSE06-D3(BJ)": -0.73, "rev-vdW-DF2": -0.49, "RPBE": 0.24, "ωB97M-V on a cluster": -0.67}, {"member": "at the two atoms of one dimer (bare Ge and bare P)", "r²SCAN+rVV10": -0.35, "HSE06-D3(BJ)": -0.52, "rev-vdW-DF2": -0.31, "RPBE": 0.25, "ωB97M-V on a cluster": -0.47}, {"member": "at the two atoms of one dimer (bare Ge and bare Si)", "note": "Its own record lists a doubt. Its reaction energy is for the product in which GeH₃ goes to the Si atom and GeH₃ to the Ge atom, and its other values are for a path on which GeH₃ goes to the Ge atom and GeH₃ to the Si atom.", "r²SCAN+rVV10": -0.61, "HSE06-D3(BJ)": -0.79, "rev-vdW-DF2": -0.55, "RPBE": 0.19, "ωB97M-V on a cluster": -0.72}, {"member": "at the two atoms of one dimer (bare Ge and bare Sn)", "note": "Its own record lists a doubt.", "r²SCAN+rVV10": -0.57, "HSE06-D3(BJ)": -0.75, "rev-vdW-DF2": -0.49, "RPBE": 0.26, "ωB97M-V on a cluster": -0.67}], "agreement": {"margin": 0.03, "all methods but RPBE and ωB97M-V on a cluster": {"on_each_member's_sign": {"agree": 5, "disagree": 0}, "on_each_pair's_order": {"agree": 7, "disagree": 0, "too_close_to_tell": 3}}, "all methods": {"on_each_member's_sign": {"agree": 0, "disagree": 5}, "on_each_pair's_order": {"agree": 4, "disagree": 0, "too_close_to_tell": 6}}, "HSE06-D3(BJ) against r²SCAN+rVV10": {"on_each_member's_sign": {"agree": 5, "disagree": 0}, "on_each_pair's_order": {"agree": 7, "disagree": 0, "too_close_to_tell": 3}, "mean_difference": -0.184, "mean_absolute_difference_as_percent_of_the_mean_size": 35.1, "mean_absolute_difference_in_changes_between_members_as_percent_of_their_mean_size": 12.7}, "rev-vdW-DF2 against r²SCAN+rVV10": {"on_each_member's_sign": {"agree": 5, "disagree": 0}, "on_each_pair's_order": {"agree": 7, "disagree": 0, "too_close_to_tell": 3}, "mean_difference": 0.062, "mean_absolute_difference_as_percent_of_the_mean_size": 11.8, "mean_absolute_difference_in_changes_between_members_as_percent_of_their_mean_size": 20.0}, "RPBE against r²SCAN+rVV10": {"on_each_member's_sign": {"agree": 0, "disagree": 5}, "on_each_pair's_order": {"agree": 4, "disagree": 0, "too_close_to_tell": 6}, "mean_difference": 0.758, "mean_absolute_difference_as_percent_of_the_mean_size": 144.7, "mean_absolute_difference_in_changes_between_members_as_percent_of_their_mean_size": 87.3}, "ωB97M-V on a cluster against r²SCAN+rVV10": {"on_each_member's_sign": {"agree": 5, "disagree": 0}, "on_each_pair's_order": {"agree": 7, "disagree": 0, "too_close_to_tell": 3}, "mean_difference": -0.114, "mean_absolute_difference_as_percent_of_the_mean_size": 21.8, "mean_absolute_difference_in_changes_between_members_as_percent_of_their_mean_size": 12.7}}}]}